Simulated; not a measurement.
{"material": "amorphous SiO₂/largely crystalline HfO₂ with an oxide layer of Ca", "family": "dipole layers between amorphous silica and largely crystalline hafnia", "design": {"dopant": "Ca", "codopant": null, "share": 50}, "added_cations_1e14_per_cm2": {"Ca": 7.26}, "method": "Learned potentials made this structure. NEP89 quenched the two films, and PET-MAD relaxed them, and then, with every mass set to 25 u, melted the middle of the stack at 5000 K, held it at 3200 K for 4.5 ps, cooled it to 1400 K in 9 ps and then to 100 K, and relaxed it. r²SCAN at 500 eV (PAW, Γ point, dipole correction) then relaxed it for up to 12 steps, towards 0.12 eV/Å. Atoms tagged 0 stayed where the potentials put them, and those tagged 2 moved as one body. The undoped stacks' and crystalline oxides' values were calculated beforehand in the DFT code, with the same PAW files. A threshold shift is the vacuum step of a blank, which is the same stack with a layer of HfO₂, less this stack's.", "check_against_measurements": "This method missed its check: for six elements, differences between mean shifts were 0.32 V off, where 0.25 was allowed and predicting no change gives 0.44. That supports a large change's direction, and not its size. The other quantities are unchecked. No measured shift was compared for Ca.", "limits": "There is no silicon channel, gate metal or fixed charge, and the layer was put at the interface by hand. The potentials have no explicit long-range electrostatics. PET-MAD's energies favour large dipoles more than r²SCAN's do, so it probably exaggerates differences between layers. The slab's free faces can set its gap. The melt's height is fixed by an assumed volume for each oxide, which the added thickness mostly repeats.", "note": "This is one small glass. Its step scatters from glass to glass by 0.6 to 1.2 V, depending on the layer, so only the mean of many is a prediction. A state's shares are as the DFT code divides it among the atoms, and another division would give other shares.", "zero_of_the_shifts": "The blank only adds HfO₂ to HfO₂, which should shift nothing, yet its vacuum step lies 0.26 ± 0.05 V from that of the stack with no layer, for an unknown cause. So the zero of these shifts is unsure by about that much, and those from the blank were mostly more negative than the measured ones.", "threshold_shift_of_all_cells_V": {"mean": -0.842, "standard_error": 0.079, "cells": 128, "mean_from_the_stack_with_no_layer": -0.578}, "r2SCAN": {"vacuum_step_hafnia_less_silica_eV": 0.642, "slab_gap_eV": 3.576, "highest_filled_state_shares": {"O": 0.95, "Si": 0.0, "Hf": 0.04, "Ca": 0.0}, "lowest_empty_state_shares": {"O": 0.69, "Si": 0.2, "Hf": 0.0, "Ca": 0.11}, "threshold_shift_V": -2.472, "largest_force_left_eV_per_angstrom": 0.077, "dopants": {"Ca": {"effective_coordination_number": 4.53, "oxygen_bond_angstrom": 2.367, "share_of_its_oxygens_on_Si": 0.63, "share_of_its_oxygens_on_Hf": 0.48}}, "Si_O_Si_bridges": 42, "oxygens_on_one_Si": 13, "O_O_bonds": 0}, "structure_from_the_learned_potentials": {"cell_angstrom": [10.5, 10.5, 29.0], "elements": "O O Si O O Si O O O O Si Si O Si O O Si Si Si O Si O O O Si Si O O O O Si Si O O O O Si O O O O O Si O Si Si O Si O O O O Si O O O O O O O O Si O Si Si Si O O Si O O O O O Hf O O O O O O Hf Hf Hf Hf O Hf Hf O O O O O O O Hf O Hf O O O O O O Hf O Hf Hf O O Hf O Hf O O O O O Hf Hf Hf O O Hf O O O Hf O O O Hf Hf O O Hf O O O O Hf Hf O O Ca Ca Ca Ca O O Ca O O Ca O O Ca O Ca O", "tags": "1001110011011110011100101001010001101000000101000011000101100111111101012112212121111221111122222121122112221122212211111111222211122122121122221111111111111111", "positions_angstrom": [[2.604, 10.368, 15.341], [4.109, 6.675, 7.594], [1.584, 4.051, 8.117], [7.94, 1.298, 14.653], [9.28, 7.619, 11.68], [1.425, 4.818, 13.296], [2.352, 7.379, 5.841], [8.678, 5.124, 7.734], [4.768, 0.73, 10.665], [8.797, 3.439, 9.841], [1.629, 8.667, 6.561], [9.325, 6.393, 12.777], [10.104, 9.53, 15.922], [1.564, 8.809, 9.76], [5.99, 1.622, 12.857], [1.655, 8.47, 8.187], [7.398, 9.168, 8.65], [2.626, 0.947, 16.554], [7.224, 2.323, 13.657], [4.253, 3.933, 10.241], [3.836, 0.393, 6.419], [2.869, 3.189, 7.649], [3.239, 8.181, 14.102], [0.127, 3.354, 7.953], [3.886, 9.574, 14.603], [7.943, 5.652, 6.37], [7.91, 9.407, 5.55], [2.534, 1.94, 10.029], [6.96, 10.434, 7.73], [0.077, 9.298, 10.129], [5.672, 6.67, 8.014], [6.789, 10.482, 6.109], [5.194, 10.15, 5.869], [2.005, 7.547, 10.644], [4.101, 10.369, 13.096], [5.534, 3.272, 6.775], [9.297, 9.237, 11.183], [0.074, 8.82, 6.073], [6.182, 8.06, 8.709], [6.534, 6.389, 6.682], [7.602, 4.289, 5.498], [2.514, 9.981, 6.167], [3.943, 3.288, 6.42], [2.759, 9.87, 10.053], [9.007, 8.393, 6.276], [4.592, 1.192, 12.237], [3.984, 0.674, 8.024], [2.973, 6.073, 6.588], [8.116, 2.613, 7.401], [3.692, 1.853, 5.665], [9.123, 5.132, 11.697], [1.751, 4.25, 9.698], [9.042, 3.619, 8.249], [3.614, 4.779, 5.766], [7.008, 1.477, 5.465], [4.905, 6.101, 11.578], [8.846, 6.849, 5.723], [1.433, 9.549, 19.46], [6.637, 3.658, 14.37], [8.65, 8.45, 7.874], [5.913, 5.393, 8.982], [3.521, 0.731, 9.596], [8.326, 2.727, 12.462], [8.204, 3.837, 11.306], [2.845, 3.373, 10.815], [5.408, 5.027, 10.492], [9.484, 10.173, 12.431], [6.644, 4.231, 11.21], [7.038, 2.917, 6.235], [7.964, 9.453, 10.162], [1.665, 5.462, 7.339], [3.609, 2.514, 12.259], [0.439, 6.002, 23.529], [9.206, 4.246, 17.923], [2.691, 4.212, 19.391], [8.079, 7.743, 21.52], [5.359, 0.748, 21.715], [0.514, 6.196, 13.002], [8.124, 2.491, 23.475], [3.985, 9.55, 19.814], [0.434, 2.502, 23.534], [5.251, 9.424, 18.118], [2.554, 7.78, 19.348], [10.375, 2.455, 18.208], [5.257, 6.059, 18.261], [0.432, 9.504, 23.535], [6.832, 4.242, 23.102], [7.84, 7.761, 19.415], [9.197, 9.438, 19.802], [3.788, 0.587, 17.675], [6.526, 0.467, 17.64], [3.982, 6.018, 19.904], [8.08, 4.24, 21.517], [8.124, 9.488, 23.48], [5.359, 4.247, 21.712], [1.582, 7.753, 23.106], [0.109, 0.75, 21.718], [2.597, 0.765, 19.475], [2.829, 7.759, 21.519], [3.914, 2.478, 19.806], [9.213, 0.729, 17.96], [8.079, 0.739, 21.522], [5.359, 7.751, 21.714], [6.732, 2.528, 19.394], [1.342, 3.919, 15.844], [0.107, 7.752, 21.719], [4.244, 2.498, 22.001], [6.83, 7.743, 23.105], [2.847, 2.443, 16.018], [6.66, 6.027, 19.727], [1.58, 0.752, 23.109], [8.129, 5.987, 23.475], [9.495, 2.497, 22.003], [1.244, 4.134, 17.884], [5.683, 2.496, 23.529], [2.875, 9.504, 23.479], [1.332, 0.779, 17.552], [9.183, 2.507, 19.882], [7.772, 4.267, 19.371], [0.01, 6.013, 18.148], [10.387, 9.429, 17.965], [1.216, 7.762, 17.666], [6.474, 7.786, 17.757], [7.736, 0.754, 19.378], [2.83, 4.25, 21.516], [2.88, 6.002, 23.47], [2.877, 2.506, 23.478], [9.497, 5.996, 22.003], [3.934, 4.526, 17.839], [0.235, 5.673, 16.08], [3.952, 7.729, 17.897], [9.493, 9.499, 22.006], [6.828, 0.742, 23.106], [6.636, 9.475, 19.662], [5.686, 5.996, 23.526], [4.247, 5.999, 21.997], [9.221, 6.001, 19.847], [0.109, 4.247, 21.718], [1.394, 2.392, 19.6], [6.611, 4.645, 17.562], [1.584, 4.25, 23.104], [4.242, 9.5, 22.005], [5.682, 9.496, 23.533], [2.83, 0.756, 21.523], [4.664, 4.435, 13.44], [5.248, 2.619, 17.742], [1.114, 7.721, 15.335], [10.121, 0.896, 14.309], [10.414, 2.587, 16.126], [5.164, 9.583, 15.578], [8.288, 4.739, 15.756], [9.195, 7.682, 17.886], [0.541, 3.628, 13.881], [7.582, 9.978, 15.883], [8.508, 6.35, 14.096], [2.177, 4.489, 11.906], [3.792, 8.083, 11.893], [1.489, 6.016, 19.542], [0.583, 5.937, 10.545], [2.579, 5.066, 14.417]]}, "structure_after_r2SCAN": {"cell_angstrom": [10.5, 10.5, 29.0], "elements": "O O Si O O Si O O O O Si Si O Si O O Si Si Si O Si O O O Si Si O O O O Si Si O O O O Si O O O O O Si O Si Si O Si O O O O Si O O O O O O O O Si O Si Si Si O O Si O O O O O Hf O O O O O O Hf Hf Hf Hf O Hf Hf O O O O O O O Hf O Hf O O O O O O Hf O Hf Hf O O Hf O Hf O O O O O Hf Hf Hf O O Hf O O O Hf O O O Hf Hf O O Hf O O O O Hf Hf O O Ca Ca Ca Ca O O Ca O O Ca O O Ca O Ca O", "tags": "1001110011011110011100101001010001101000000101000011000101100111111101012112212121111221111122222121122112221122212211111111222211122122121122221111111111111111", "positions_angstrom": [[2.463, 10.48, 15.099], [4.109, 6.675, 7.594], [1.584, 4.051, 8.117], [7.83, 1.324, 14.564], [9.281, 7.681, 11.489], [1.408, 4.974, 13.165], [2.352, 7.379, 5.841], [8.678, 5.124, 7.734], [4.761, 0.846, 10.592], [8.793, 3.431, 9.829], [1.629, 8.667, 6.561], [9.273, 6.495, 12.631], [9.966, 9.617, 15.693], [1.534, 8.895, 9.742], [5.931, 1.719, 12.774], [1.655, 8.47, 8.187], [7.398, 9.168, 8.65], [2.48, 1.079, 16.302], [7.158, 2.392, 13.603], [4.237, 3.945, 10.174], [3.836, 0.393, 6.419], [2.869, 3.189, 7.649], [3.11, 8.259, 13.94], [0.127, 3.354, 7.953], [3.75, 9.649, 14.441], [7.943, 5.652, 6.37], [7.91, 9.407, 5.55], [2.488, 1.992, 9.998], [6.96, 10.434, 7.73], [0.057, 9.445, 10.045], [5.672, 6.67, 8.014], [6.789, 10.482, 6.109], [5.194, 10.15, 5.869], [1.926, 7.628, 10.631], [4.049, 10.422, 12.951], [5.534, 3.272, 6.775], [9.288, 9.316, 11.11], [0.074, 8.82, 6.073], [6.182, 8.06, 8.709], [6.534, 6.389, 6.682], [7.602, 4.289, 5.498], [2.514, 9.981, 6.167], [3.943, 3.288, 6.42], [2.75, 9.925, 10.025], [9.007, 8.393, 6.276], [4.545, 1.268, 12.162], [3.984, 0.674, 8.024], [2.973, 6.073, 6.588], [8.116, 2.613, 7.401], [3.692, 1.853, 5.665], [9.08, 5.205, 11.586], [1.721, 4.286, 9.688], [9.042, 3.619, 8.249], [3.614, 4.779, 5.766], [7.008, 1.477, 5.465], [4.888, 6.111, 11.54], [8.846, 6.849, 5.723], [1.237, 9.688, 19.194], [6.558, 3.731, 14.288], [8.65, 8.45, 7.874], [5.913, 5.393, 8.982], [3.493, 0.796, 9.576], [8.313, 2.792, 12.455], [8.189, 3.875, 11.278], [2.829, 3.431, 10.796], [5.394, 5.019, 10.482], [9.446, 10.216, 12.376], [6.627, 4.227, 11.179], [7.038, 2.917, 6.235], [7.937, 9.525, 10.131], [1.665, 5.462, 7.339], [3.533, 2.571, 12.216], [0.217, 6.131, 23.261], [9.029, 4.377, 17.689], [2.522, 4.348, 19.137], [7.858, 7.872, 21.252], [5.137, 0.877, 21.447], [0.456, 6.314, 12.856], [7.902, 2.62, 23.206], [3.778, 9.675, 19.549], [0.212, 2.631, 23.266], [5.069, 9.551, 17.87], [2.372, 7.914, 19.093], [10.179, 2.58, 17.974], [5.068, 6.196, 17.99], [0.21, 9.634, 23.267], [6.61, 4.372, 22.834], [7.643, 7.886, 19.153], [8.993, 9.563, 19.531], [3.633, 0.72, 17.414], [6.363, 0.579, 17.386], [3.782, 6.138, 19.623], [7.858, 4.369, 21.248], [7.902, 9.617, 23.212], [5.137, 4.377, 21.444], [1.36, 7.882, 22.838], [-0.113, 0.879, 21.45], [2.411, 0.901, 19.218], [2.608, 7.888, 21.251], [3.713, 2.612, 19.519], [9.053, 0.848, 17.706], [7.858, 0.868, 21.254], [5.137, 7.88, 21.446], [6.54, 2.661, 19.104], [1.198, 4.053, 15.664], [-0.115, 7.881, 21.451], [4.022, 2.627, 21.733], [6.608, 7.872, 22.837], [2.718, 2.565, 15.74], [6.449, 6.156, 19.46], [1.358, 0.882, 22.841], [7.907, 6.116, 23.207], [9.273, 2.626, 21.735], [1.062, 4.257, 17.67], [5.461, 2.625, 23.261], [2.653, 9.633, 23.211], [1.169, 0.925, 17.262], [8.968, 2.634, 19.616], [7.567, 4.397, 19.114], [-0.174, 6.145, 17.926], [10.21, 9.547, 17.739], [1.04, 7.88, 17.429], [6.304, 7.92, 17.48], [7.548, 0.878, 19.112], [2.608, 4.38, 21.248], [2.658, 6.132, 23.202], [2.655, 2.635, 23.21], [9.275, 6.126, 21.735], [3.742, 4.664, 17.549], [0.058, 5.79, 15.848], [3.768, 7.86, 17.63], [9.271, 9.628, 21.738], [6.606, 0.872, 22.838], [6.434, 9.596, 19.412], [5.464, 6.125, 23.258], [4.025, 6.128, 21.729], [9.014, 6.14, 19.58], [-0.113, 4.376, 21.45], [1.181, 2.495, 19.358], [6.433, 4.796, 17.28], [1.362, 4.379, 22.836], [4.02, 9.629, 21.736], [5.46, 9.625, 23.264], [2.608, 0.886, 21.254], [4.55, 4.494, 13.456], [5.085, 2.74, 17.459], [0.962, 7.838, 15.135], [10.021, 0.981, 14.235], [10.244, 2.753, 15.881], [5.015, 9.648, 15.42], [8.148, 4.92, 15.596], [9.01, 7.807, 17.619], [0.528, 3.746, 13.644], [7.434, 9.958, 15.698], [8.383, 6.529, 13.9], [2.273, 4.655, 11.84], [3.764, 8.076, 11.818], [1.294, 6.151, 19.304], [0.528, 6.021, 10.429], [2.488, 5.255, 14.341]]}, "run_times": ["melt and quench of 2 cells with the learned potential PET-MAD, 64 runs (160 atoms): 2,224 to 5,007 s each on 4 vCPUs (AMD EPYC, Intel Xeon).", "r²SCAN relaxation, 128 runs (160 atoms): 94 to 841 s each on 16 vCPUs (AMD EPYC, Intel Xeon).", "HSE06 single point, 4 runs (160 atoms): 440 to 697 s each on 16 vCPUs (AMD EPYC, Intel Xeon)."]}